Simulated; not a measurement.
{"formula": "AgIn5S8", "space_group": "P-42m", "property": "relaxed structure and formation energy", "method": {"name": "r²SCAN+rVV10", "program": "dft"}, "notes": ["A learned potential took the relaxation's first steps, and DFT finished it. No distortion of lower symmetry was looked for, except any that an order of spins or orbitals brings, so the crystal may be unstable against one.", "The hull is built from a list of measured and predicted phases of these elements, in the same method. Most of those were relaxed by a learned potential and then loosely by DFT, which in a few left the potential's cell as it was.", "In our tests the cohesive energies of 22 transition metals missed by 0.4 eV per atom on average, and a compound carries its elements' errors in proportion.", "A label such as In1 counts that element's sites, in the structure's order.", "The formation energy is relative to fcc Ag, fcc In and orthorhombic S₈.", "r²SCAN+rVV10 puts Cu's and Ag's filled d levels too high, so such a compound's gap is typically 0.6 to 1.1 eV too narrow, and can close."], "structure": {"cell": {"a": 5.57, "c": 11.335}, "sites": [["Ag", "1a", 0, 0, 0], ["In", "1b", 0.5, 0.5, 0.5], ["In", "4m", 0, 0.5, 0.2463], ["S", "4n", 0.2307, 0.2307, 0.3866], ["S", "4n", 0.271, 0.271, 0.8784]], "relaxed_in": "r²SCAN+rVV10", "before_relaxation": {"source": "a calculated one from the Open Quantum Materials Database", "space_group": "P-42m", "cell": {"a": 5.642, "c": 11.655}, "sites": [["Ag", "1a", 0, 0, 0], ["In", "1b", 0.5, 0.5, 0.5], ["In", "4m", 0, 0.5, 0.2476], ["S", "4n", 0.2342, 0.2342, 0.3854], ["S", "4n", 0.2651, 0.2651, 0.8747]]}}, "values": {"formation_energy_eV_per_atom": -0.667, "energy_above_hull_meV_per_atom": 64, "cohesive_energy_eV_per_atom": 3.6, "band_gap_eV": 1.02, "gap_is_direct": false, "least_direct_gap_eV": 1.18, "density_g_per_cm3": 4.43, "volume_Å3_per_atom": 25.12, "magnetic_order": "none", "dimensions_of_bonding": 3, "is_polar": false, "nearest_neighbours_Å": {"In–S": 2.43, "Ag–S": 2.54}, "neighbours": {"Ag": "4 S at 2.54 Å [AgS₄ tetrahedron, angles 107 to 114°]", "In1": "4 S at 2.48 Å [InS₄ tetrahedron, angles 106 to 118°]", "In2": "4 S (2 at 2.43 and 2 at 2.54 Å) [InS₄ tetrahedron, angles 102 to 112°]", "S1": "3 In (1 at 2.48 and 2 at 2.54 Å)", "S2": "2 In at 2.43 Å and 1 Ag at 2.54 Å"}, "shortest_distances_of_other_pairs_Å": {"In–In": 3.94, "Ag–In": 3.94}, "lowest_mixture_of_other_formulas": [{"formula": "In2S3", "space_group": "I4_1/amd", "share_of_atoms": 0.714, "formation_energy_eV_per_atom": -0.772, "structure_is_from": "the Materials Project"}, {"formula": "AgInS2", "space_group": "I-42d", "share_of_atoms": 0.286, "formation_energy_eV_per_atom": -0.554, "structure_is_from": "the Materials Project"}], "energy_above_that_mixture_meV_per_atom": 43}, "measured": ["Measured on AgIn5S8 (Fd-3m): band gap 1.8 eV (Pt-loaded photocatalyst).", "Measured on AgIn5S8 (alloy, Fd-3m): band gap 1.8 eV (optical absorption).", "Measured on AgIn5S8 (spinel, Fd-3m): density 4.85 g/cm³ (experimental, not X-ray).", "Measured on AgIn5S8 (spinel, Fd-3m): density 4.85 g/cm³ (directly measured, not X-ray)."], "notes_on_the_results": {"notes": ["Through its 4 S, Ag shares corners with 8 In. Through its 4 S, In1 shares corners with 8 In (In–S–In 106°). Through its 4 S, In2 shares corners with 2 Ag and 6 In (In–S–In 102 to 108°).", "The crystal lies 64 meV per atom above another structure of this formula, one from the Materials Project in space group F-43m. That structure has a formation energy of −0.731 eV per atom and 22.7 Å³ per atom, and is listed with 14 atoms in its primitive cell. On its own mesh of k-points, that structure's gap is 0.5 eV in r²SCAN+rVV10 (a full calculation, which looks between those k-points, may find it up to 1 eV narrower, or closed).", "The relaxed crystal is itself among the listed phases, one built by analogy with a form of AgIn₅Se₈.", "No moments survive from a start with parallel spins.", "The band gap is indirect, from A to Γ. The least direct gap lies at Γ."], "on_the_method": {"known_error": "On compounds with a large volume per atom in our tests, it missed measured formation enthalpies by 0.06 eV per atom and volumes by 1.7% on average. Its competing phases and elements may have used any of our builds. Put on one zero, their energies agreed within 0.13 meV per atom in nine of ten, but about one magnetic run in fifty ended in another state."}}, "run_times": {"relaxation_and_ground_state": ["The learned potential PET-MAD, first guess at the structure, which DFT may not use (14 atoms): 13 s on 4 vCPUs (AMD EPYC).", "r²SCAN+rVV10 single point, 2 runs (14 atoms): 17 s (32 k-points, spin-polarised) and 17 s (128 k-points) on 4 vCPUs (AMD EPYC).", "r²SCAN+rVV10 relaxation (14 atoms, 32 k-points, 5 steps): 19 s on 4 vCPUs (AMD EPYC).", "r²SCAN+rVV10 single point with band energies, 5 runs (14 atoms, 32 k-points): from 10 s (bands at 5 k-points) to 19 s (bands at 26 k-points) on 4 vCPUs (AMD EPYC), summing to 72 s.", "Together these used 9.2 vCPU-minutes."]}}